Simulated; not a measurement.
{"formula": "C12H21NO", "space_group": "P2_1", "property": "band gap under pressure", "method": {"name": "r²SCAN+rVV10, from cells of slightly less and more volume with the shape and atoms relaxed, at 0 K", "program": "dft", "known_error": "In our tests of r²SCAN on nine mostly stiff crystals without moments, the gap's dE/d ln V was on average 1.0 eV from the measured one and its dE/dP 7 meV per GPa, though a soft crystal's error per GPa can be many times that."}, "notes": ["Its molecules, chains or layers are only weakly bound to one another, so the modulus, and any slope per GPa, is rough.", "The remaining notes are on the crystal's structure and ground state.", "In a crystal of molecules, the gap in r²SCAN+rVV10 was typically 35 to 45% narrower than by G₀W₀ in our tests."], "caution": "Some of these results are doubtful; see the notes after them.", "values": {"gap_slope_with_pressure_meV_per_GPa": -54.3, "gap_slope_with_log_volume_eV": 0.58, "least_direct_gap_slope_with_log_volume_eV": -0.33, "hydrostatic_bulk_modulus_GPa": 10.8}, "structure": {"cell": {"a": 6.193, "b": 10.384, "c": 8.465, "beta": 102.46}, "sites": [["C", "2a", 0.0251, 0, 0.4093], ["C", "2a", 0.0479, 0.5078, 0.7718], ["C", "2a", 0.1304, 0.4375, 0.5012], ["C", "2a", 0.1366, 0.6254, 0.0921], ["C", "2a", 0.2201, 0.0458, 0.4882], ["C", "2a", 0.2188, 0.7338, 0.7679], ["C", "2a", 0.2485, 0.5952, 0.827], ["C", "2a", 0.2568, 0.6878, 0.2483], ["C", "2a", 0.4045, 0.7862, 0.1878], ["C", "2a", 0.3874, 0.3087, 0.1977], ["C", "2a", 0.4097, 0.8067, 0.8765], ["C", "2a", 0.4591, 0.7235, 0.0372], ["H", "2a", 0.0096, 0.6918, 0.0267], ["H", "2a", 0.089, 0.043, 0.1774], ["H", "2a", 0.071, 0.4478, 0.3711], ["H", "2a", 0.0545, 0.5348, 0.1082], ["H", "2a", 0.062, 0.7719, 0.7874], ["H", "2a", 0.0902, 0.4111, 0.822], ["H", "2a", 0.1471, 0.3344, 0.5289], ["H", "2a", 0.1447, 0.7313, 0.3167], ["H", "2a", 0.2191, 0.745, 0.6396], ["H", "2a", 0.2691, 0.039, 0.6191], ["H", "2a", 0.249, 0.356, 0.1164], ["H", "2a", 0.2968, 0.4786, 0.5349], ["H", "2a", 0.3142, 0.8755, 0.1526], ["H", "2a", 0.335, 0.0901, 0.4243], ["H", "2a", 0.3566, 0.6157, 0.325], ["H", "2a", 0.3351, 0.2111, 0.2193], ["H", "2a", 0.3902, 0.5527, 0.787], ["H", "2a", 0.3678, 0.1923, 0.9396], ["H", "2a", 0.4236, 0.3606, 0.3126], ["H", "2a", 0.4769, 0.9892, 0.9295], ["H", "2a", 0.4474, 0.3094, 0.7214], ["O", "2a", 0.3416, 0.9345, 0.8981], ["N", "2a", 0.3166, 0.6059, 0.0052]], "relaxed_in": "r²SCAN+rVV10", "starting_structure": "a measured one from the Crystallography Open Database"}, "ground_state": {"method": "r²SCAN+rVV10", "program": "dft", "energy_above_hull_meV_per_atom": 119, "band_gap_eV": 4.18, "magnetic_order": "none"}, "notes_on_the_results": {"notes": ["With 2% less and more volume (steps of 0.02 in ln V), and the shape and atoms relaxed, the pressure changes by +0.23 and −0.20 GPa, which is a bulk modulus of 10.8 GPa. Each 1% of volume changes a by 0.51%, b by 0.06% and c by 0.48%, and the angles too.", "The r²SCAN+rVV10 gap changes by −11 meV when squeezed and by +12 meV when stretched, so dE/d ln V is 0.58 eV and dE/dP is −54.3 meV per GPa.", "The least direct gap changes by +7 meV when squeezed and by −6 meV when stretched, so its dE/d ln V is −0.33 eV and its dE/dP is 31.0 meV per GPa.", "A slope of under 1 eV in the volume is within the method's error, so even its sign is unsure.", "The remaining notes are on the crystal's structure and ground state.", "Its volume ends 7% smaller than in the measured structure from which it began. The calculation leaves out thermal and zero-point expansion."]}, "run_times": {"this_property": ["r²SCAN+rVV10 relaxation in a fixed cell, 9 runs (70 atoms, 72 k-points): from 33 s (5 steps) to 3.6 min (11 steps) on 16 vCPUs, summing to 17 min.", "r²SCAN+rVV10 single point with band energies, 3 runs (70 atoms, 20 k-points): from 17 s (bands at 30 k-points) to 32 s (bands at 74 k-points) on 16 vCPUs (Intel Xeon), summing to 73 s.", "Together these used 4.8 vCPU-hours."]}}